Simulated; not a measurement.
{"formula": "Mg2Zn2Al", "space_group": "P4/mbm", "property": "orbital make-up of the electronic states", "method": {"name": "r²SCAN, with Löwdin's projections of the states", "program": "our DFT code", "known_error": "In our tests on 61 crystals, our DFT code and VASP agreed within 0.05 eV on a centre and 1 point on a share nine times in ten, but another choice of orbitals often changes a share by 10 to 60% of itself, and typically moves a centre by 0.1 eV, or by 0.3 for an early metal's d and 0.7 for a metal's p."}, "notes": ["Our DFT code projects the states on free atoms' orbitals, made orthogonal by Löwdin's method, and our own script averages over energy, so counts and shares are approximate.", "A shell's centre is the mean energy of the middle 80% of its filled states, over all its element's atoms, and its marks are the means around their 10% and 90% points. Its count includes its share of the bonds, so a formally empty shell has one too.", "In our tests against measurement (in arXiv:1505.05245 and arXiv:2007.11150), r²SCAN put the d states of Zn and Cd 1.6 to 3.2 eV too high.", "Energies are from the Fermi level, and states are counted down to −17 eV. A shell may have gaps between its marks, so its centre is a mean and needn't be a level. Weight in a distant band can pull a mark far out, and the centre too.", "Densities of states are of both spins, and are converged to about 5%, except beside narrow peaks and in dips. Those at the Fermi level are averaged over about 0.1 eV, so beside a steep edge they take in its tail."], "caution": "Some of these results are doubtful; see the notes after them.", "structure": {"cell": {"a": 6.615, "c": 4.13}, "sites": [["Mg", "4g", 0.1692, 0.6692, 0], ["Zn", "4h", 0.3675, 0.8675, 0.5], ["Al", "2b", 0, 0, 0.5]], "relaxed_in": "r²SCAN", "starting_structure": "a calculated one from the Alexandria database"}, "values": {"filled_shells": {"Zn 3d": {"electrons_per_atom": 10.0, "centre_eV": -7.77, "lower_mark_eV": -8.1, "upper_mark_eV": -7.5}, "Al 3p": {"electrons_per_atom": 3.5, "centre_eV": -2.91, "lower_mark_eV": -6.7, "upper_mark_eV": -0.6}}, "states_at_the_fermi_level_per_eV_per_atom": 0.34, "mean_states_per_eV_per_atom_in_ranges_from_the_fermi_level": {"−1.5 to 0 eV": 0.34, "−0.3 to 0 eV": 0.34, "0 to 0.3 eV": 0.32, "0 to 1.5 eV": 0.31}, "shares_at_the_fermi_level_percent": {"Al 3p": 33, "Zn 3d": 1, "the rest": 66}, "states_at_the_fermi_level_per_eV_per_atom_of_its_element": {"Zn 3d": 0.009, "Al 3p": 0.57}}, "ground_state": {"method": "r²SCAN", "program": "our DFT code", "energy_above_hull_meV_per_atom": 62, "magnetic_order": "none"}, "notes_on_the_results": {"notes": ["Within 1.5 eV of the Fermi level the density of states, per eV and atom and averaged over about 0.1 eV, is highest (0.37) at −1.05 eV. Within 1.5 eV of the Fermi level it is lowest (0.28) at +0.40 eV.", "The rest of the states lies in shells that aren't named, such as most elements' outer s, or in no orbital, as between the atoms. At the Fermi level it is so large that the named shells are a poor description. Most metals' empty p shells aren't projected on, so their neighbours' counts and shares take in part of that weight."]}, "run_times": {"this_property": ["Our DFT code, r²SCAN single point with density of states (10 atoms, 324 k-points, 1,600-point k-mesh for the density of states): 16 s on 16 vCPUs (AMD EPYC)."]}}